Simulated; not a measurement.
{"property": "capture of carriers at a defect's level", "host": "silicon", "formula": "Si", "space_group": "Fd-3m", "defect": "In on a site of Si next to an interstitial Fe", "symbol": "In_Si–Fe_i", "level": "(+1/0)", "series": ["Capture at the levels of In_Si–Fe_i in silicon", "Capture at the (+1/0) level of In_Si in silicon, alone and with a neighbouring defect", "Capture at the (+1/0) level of Fe_i in silicon, alone and with a neighbouring defect"], "method": "Every value is calculated by DFT, and not measured, in our plane-wave PAW DFT code. Each is under its method's name: the screened hybrid HSE06; DD-r²SCAN, which is r²SCAN with a share of 1/ε∞ = 0.089 of unscreened exact exchange; the middle-range hybrid HISS; or plain r²SCAN, whose gap is too narrow. The cell has 216 sites, on r²SCAN's lattice, with a shifted 2×2×2 k-mesh and smooth cutoffs centred on 390 eV (HSE06 and HISS) and 510 eV (DD-r²SCAN and r²SCAN). Each charge's start came from a search of many sites, shapes and spins in r²SCAN and HSE06, on an earlier build. HSE06 relaxed those starts. To find two states that a downhill path joins, one charge's structure is then given the other charge and relaxed. Each method relaxed both states at those spins, and followed each along the line through the minima, with closed shells kept unpolarised. Lower electronic states were searched for at both minima's structures, and not at the other points. The points take a looser SCF tolerance than the default, which moved a test's energy by under 0.2 meV. Where the carrier leaves its orbital on the defect, the difference of the two curves is extended as a straight line. Levels have Kumagai and Oba's correction (Phys. Rev. B 89, 195205), and count from that method's own band edges. Cross-sections follow Alkauskas, Yan and Van de Walle (Phys. Rev. B 90, 075202), on each method's anharmonic curves. All take HSE06's electron–phonon coupling with the bands within 26 meV of the edge, uncorrected for the cell's charge, and a point charge's Sommerfeld factor at HSE06's harmonic mean mass. That analysis is by our own code. There is no spin–orbit coupling, dispersion term, vibrational entropy or narrowing of the gap by vibrations.", "lab_check": {"result": "This kind missed most of the marks that were set before it was compared with measurements. Only its levels passed. The figures are HSE06's, mostly for Si, Ge and GaN, and no gate oxide or silicon nitride was checked.", "levels": "Passed in HSE06 and DD-r²SCAN, and missed in the other two. 55 of 57 were found, and missed by 0.13 eV on average (10% of the gap), and by up to 0.67. DD-r²SCAN's missed by 0.13, HISS's by 0.18 and r²SCAN's by 0.28. Differences within a host missed by 0.14 eV, which is 90% of their mean size, though those over 0.2 eV had the right sign in 93% of pairs. The only three in oxides (Ga₂O₃ and ZnO) were all about 0.4 eV too shallow (34 to 71% of their depth). HSE06's gaps of GaN and AlN are 8% too narrow, and the other hybrids' 5 to 16% too wide. Oxides' gaps may be further off.", "relaxation_energies": "Missed. 20 were too large by 0.17 eV on average (53% of the measured mean), as an offset and not a factor, and the other hybrids' were larger still. In GaN about 0.07 eV of that comes from how the measured ones are defined. Changes within a host were good to 28%, and those over 0.1 eV had the right sign in 96% of pairs. Ten phonon energies were 37% too low, largely as they leave out the ions beyond the cell.", "light": "Missed. All 16 energies were too low, by 0.45 eV on average (17%; DD-r²SCAN's missed by 12% and HISS's by 11%) and by up to 1.3 in ZnO, though changes over 0.2 eV within a host all had the right sign. Ten widths in GaN were within 11% on average, but their order was unreliable.", "cross_sections": "Missed badly. 30 of 44 got a value. The 16 that release under three times their relaxation energy were off by a median factor of 10, and by up to 10⁵. The other 14 were off by a median factor of about 6,000, and by up to 10¹⁰ or more, nearly all too low, as were all 7 at attractive centres.", "barriers": "Missed. The cross-sections' own had a value for only 11, which missed by 0.02 eV on average, or as much as their size. Of the 16 classical barriers on the curves, 8 were under 0.1 eV, and the rest were 0.12 to 2.3 eV. So a high barrier or a small cross-section here doesn't show that the real capture is slow."}, "known_error": "A random sample, of 69 levels of 25 defects, was repeated in HSE06 in a cell about twice as large, at one k-point. In gaps over 2 eV the levels moved by 0.3% of the gap on average, the relaxation energies by 1.5% of their mean and the barriers by 5% of theirs. In narrower gaps those were 1.3%, 7% and 27%, the last mostly in a few cases. Cross-sections typically moved under twofold, but at worst by over 10⁵ (in Ge). By the later, fuller set of those repeats, about one in nine distances between the minima, and one in seven Huang–Rhys factors, moved by 10% or more. Searching 26 crossings in all coordinates changed their barriers by about 20% of their mean, and lowered 5 by over 0.1 eV. In a small cell, VASP's HSE06 repeated 172 sums of the two relaxation energies to 0.3% of their mean in the wider gaps, and to 0.5% in the narrower. In one more it ended in another electronic state, and was 55% higher. A barrier that rests on an extended curve is rough. Searching 61 defects again, with three times the random moves, found a lower state at 7 of their 183 stable charges (4%).", "definitions": "Q is the mass-weighted distance along the straight line from the higher charge's minimum (x = 0) to the lower's (x = 1). A charge's relaxation energy is its energy at the other's structure above its own minimum. Its phonon energy is from the cell's curvature along Q about that minimum, and its Huang–Rhys factor counts the phonons in its relaxation. A barrier on the curves is the least classical energy at which the two states meet, with the carrier at its band's edge. Tunnelling or a crossing off the line can make a real activation energy far lower, and a repulsive centre's field adds to it. Marcus's is (released − λ)²/4λ, for the mean relaxation energy λ, where the two are within twofold. A capture is inverted if it releases more than the final charge's relaxation energy. Light's energies are vertical ones, between the level and that band's edge. They're given where they lie in the gap and both charges keep the carrier on the defect, and don't show that it glows. A width is at half height, for a Gaussian. It takes one vibration along the line for all those in the cell, and so is narrower than they would give wherever soft and stiff ones both take part. A cross-section is for direct capture by many phonons alone, into one final structure, and is the coefficient over √(3kT/m), with the density-of-states mass. It leaves out capture through excited or hydrogen-like states, other vibrations, Auger capture and light, so a real one can be far larger. The carrier is taken to be in its band, though many oxides trap holes by themselves. A host's atom between the sites, with an empty site beside it, has sometimes just swung aside by about 1 Å, with its bonds whole. A small v is a vacancy.", "notes_with_values_in_HSE06_unless_they_name_another_method": ["Some of these results are doubtful; see the notes after them."], "band_gap_eV": {"HSE06": 1.14, "DD-r²SCAN": 1.15, "HISS": 1.42, "r²SCAN": 0.77}, "level_above_valence_band_eV": {"HSE06": 0.17, "DD-r²SCAN": 0.11, "HISS": 0.26, "r²SCAN": -0.07}, "distance_between_the_minima_u½Å": {"HSE06": 1.21, "DD-r²SCAN": 1.2, "HISS": 1.26, "r²SCAN": 1.16}, "longest_move_of_an_atom_Å": {"HSE06": 0.07, "DD-r²SCAN": 0.08, "HISS": 0.07, "r²SCAN": 0.08}, "states": [{"charge": 1, "net_spin_μB": 4, "structure_in_HSE06": "One In lies on a 4-fold site of Si, with 4 Si at 2.50 to 2.65 Å and 1 Fe at 2.76 Å. One Fe lies between the sites, with 9 Si at 2.41 to 2.83 Å and 1 In at 2.76 Å. Those two atoms are 2.76 Å apart.", "relaxation_is_a_rough_one_from_an_extended_curve_in": "r²SCAN", "relaxation_energy_eV": {"HSE06": 0.08, "DD-r²SCAN": 0.07, "HISS": 0.08, "r²SCAN": 0.06}, "phonon_energy_meV": {"HSE06": 21, "DD-r²SCAN": 21, "HISS": 21, "r²SCAN": 19}, "Huang_Rhys_factor": {"HSE06": 3.7, "DD-r²SCAN": 3.6, "HISS": 4.0, "r²SCAN": 3.0}}, {"charge": 0, "net_spin_μB": 3, "structure_in_HSE06": "One In lies on a 4-fold site of Si, with 4 Si at 2.51 to 2.61 Å and 1 Fe at 2.75 Å. One Fe lies between the sites, with 9 Si at 2.42 to 2.81 Å and 1 In at 2.75 Å. Those two atoms are 2.75 Å apart.", "relaxation_energy_eV": {"HSE06": 0.08, "DD-r²SCAN": 0.08, "HISS": 0.08, "r²SCAN": 0.06}, "phonon_energy_meV": {"HSE06": 21, "DD-r²SCAN": 21, "HISS": 21, "r²SCAN": 20}, "Huang_Rhys_factor": {"HSE06": 3.6, "DD-r²SCAN": 3.5, "HISS": 3.8, "r²SCAN": 3.2}}], "electron_capture": {"reaction": "In_Si–Fe_i(+1) + e⁻ → In_Si–Fe_i(0)", "centre": "attractive", "energy_released_eV": {"HSE06": 0.97, "DD-r²SCAN": 1.04, "HISS": 1.16, "r²SCAN": 0.85}, "barrier_rests_on_an_extended_curve_in": "HSE06, DD-r²SCAN, HISS and r²SCAN", "barrier_on_the_curves_eV": {"HSE06": "over 2.5", "DD-r²SCAN": "over 2.5", "HISS": "over 2.5", "r²SCAN": 1.75}, "Marcus's_barrier_eV": {"HSE06": "over 2.5", "DD-r²SCAN": "over 2.5", "HISS": "over 2.5", "r²SCAN": "over 2.5"}, "emitted_light_eV": {"HSE06": 0.9, "DD-r²SCAN": 0.96, "HISS": 1.08}, "its_width_at_0_K_eV": {"HSE06": 0.09, "DD-r²SCAN": 0.09, "HISS": 0.1}, "absorbed_light_that_frees_the_carrier_eV": {"HSE06": 1.05, "DD-r²SCAN": 1.11, "HISS": 1.24}, "doubts_on_the_cross_section": "In HSE06 the capture releases over three times its relaxation energy, where one vibration gives far too little, and other routes usually take over. An attractive centre often captures much faster through its hydrogen-like states.", "direct_multiphonon_cross_section_at_300_K_cm²": {"HSE06": "under 1e-24", "DD-r²SCAN": "under 1e-24", "HISS": "under 1e-24", "r²SCAN": "under 1e-24"}, "in_HSE06": {"coupling_eV_per_u½Å": 0.036, "coupling_taken_at": "In_Si–Fe_i(+1)", "Sommerfeld_factor_at_300_K": 7.4}}, "hole_capture": {"reaction": "In_Si–Fe_i(0) + h⁺ → In_Si–Fe_i(+1)", "centre": "neutral", "energy_released_eV": {"HSE06": 0.17, "DD-r²SCAN": 0.11, "HISS": 0.26, "r²SCAN": -0.07}, "barrier_rests_on_an_extended_curve_in": "HSE06, DD-r²SCAN and HISS", "barrier_on_the_curves_eV": {"HSE06": 0.03, "DD-r²SCAN": 0.01, "HISS": 0.11, "r²SCAN": 0.07}, "Marcus's_barrier_eV": {"HSE06": 0.03, "DD-r²SCAN": 0.0, "HISS": 0.1, "r²SCAN": 0.07}, "emitted_light_eV": {"HSE06": 0.09, "HISS": 0.18}, "its_width_at_0_K_eV": {"HISS": 0.1}, "absorbed_light_that_frees_the_carrier_eV": {"HSE06": 0.24, "DD-r²SCAN": 0.19, "HISS": 0.35}, "direct_multiphonon_cross_section_at_300_K_cm²": {"HSE06": 4.3e-16, "DD-r²SCAN": 6e-16, "HISS": 6.3e-17}, "its_range_among_the_hybrids_in_decades": 1.0, "in_HSE06": {"coupling_eV_per_u½Å": 0.0044, "coupling_taken_at": "In_Si–Fe_i(+1)", "Sommerfeld_factor_at_300_K": 1.0, "coefficient_at_300_K_cm³_per_s": 6.7e-09, "cross_section_cm²": {"150 K": 4.3e-16, "450 K": 4e-16}, "its_activation_energy_near_300_K_eV": 0.0}}, "agreement_between_methods": {"the_level_lies": {"in the gap's lower half": "HSE06, DD-r²SCAN and HISS", "outside the gap": "r²SCAN"}, "the_lower_barrier_on_the_curves_is": {"the hole's": "HSE06, DD-r²SCAN, HISS and r²SCAN"}, "the_electron's_capture_is": {"inverted": "HSE06, DD-r²SCAN, HISS and r²SCAN"}, "the_hole's_capture_is": {"inverted": "HSE06, DD-r²SCAN and HISS", "not inverted": "r²SCAN"}, "range_of_λ_among_the_hybrids_as_percent_of_its_mean": 11}, "atoms_in_HSE06": {"orbital_that_takes_the_carrier": "By Löwdin's projections at x = 0.5 and one k-point, which can make like atoms differ, it has 73% on Fe1 (mostly d), and 3% on the half of the atoms that is furthest from the defect.", "bonds_and_near_distances_that_change_most_Å_from_+1_to_0": ["Si6–Fe1 2.509 → 2.424", "Si3–Fe1 2.497 → 2.425", "Si11–Fe1 2.831 → 2.779", "Si10–Fe1 2.830 → 2.780", "Si2–Fe1 2.411 → 2.452", "Si1–Fe1 2.411 → 2.452"], "columns": "atom | place at x = 0, in Å from the defect's middle | move to x = 1, in Å | moments at x = 0 and 1, in μB", "nearest_atoms": ["Fe1 | 0.01 -1.38 -0.01 | -0.03 -0.05 0.03 | 3.06 2.65", "In1 | -0.01 1.38 0.01 | 0.00 -0.07 0.00 | 0.09 0.04", "Si1 | -1.51 -0.21 -1.47 | 0.00 0.01 -0.02 | 0.12 0.04", "Si2 | 1.47 -0.21 1.51 | 0.02 0.01 0.00 | 0.12 0.04", "Si3 | 1.41 -2.91 -1.41 | -0.04 0.04 0.04 | 0.04 0.04", "Si4 | 1.47 2.73 -1.47 | -0.02 -0.01 0.02 | 0.01 0.00", "Si5 | -1.50 2.73 1.50 | 0.02 -0.01 -0.02 | 0.01 0.00", "Si6 | -1.42 -2.86 1.42 | 0.03 0.00 -0.03 | 0.04 0.04", "Si7 | -0.01 -1.51 -2.76 | -0.03 0.02 0.00 | 0.03 0.00", "Si8 | 2.76 -1.51 0.01 | 0.00 0.02 0.03 | 0.03 0.00", "Si9 | -0.01 -4.21 0.01 | 0.00 -0.03 0.00 | 0.03 0.00", "Si10 | -2.81 -1.51 0.01 | 0.02 0.01 -0.02 | 0.01 0.00", "Si11 | -0.01 -1.51 2.81 | 0.02 0.01 -0.02 | 0.01 0.00", "Si12 | 2.77 -4.25 -2.77 | -0.03 0.05 0.03 | 0.02 0.00"]}, "curves_in_HSE06": {"columns": "x | Q in u½Å | the cell's energy in eV above its own minimum, of In_Si–Fe_i(+1) | of In_Si–Fe_i(0). Brackets mark a point that the curve leaves out, as one charge's electrons are changing their state there or before it, and a dash one that wasn't obtained.", "points": ["-6.21 | -7.53 | 2.582 | (3.246)", "-4.47 | -5.42 | 1.387 | 1.981", "-2.87 | -3.48 | 0.589 | 1.042", "-1.36 | -1.64 | 0.135 | 0.406", "0.00 | 0.00 | 0.000 | 0.077", "0.25 | 0.30 | 0.005 | 0.043", "0.50 | 0.61 | 0.019 | 0.019", "0.75 | 0.91 | 0.043 | 0.005", "1.00 | 1.21 | 0.077 | 0.000", "2.34 | 2.83 | (0.369) | 0.150", "3.65 | 4.42 | – | 0.623", "4.88 | 5.92 | – | 1.427", "6.10 | 7.40 | – | 2.633"]}, "host_crystal": {"primitive_cell_Å": ["0.0000 2.7221 -2.7221", "-2.7221 -2.7221 0.0000", "0.0000 2.7221 2.7221"], "supercell_matrix": [[-3, -6, -3], [-3, 0, 3], [-3, 0, -3]], "nearest_image_Å": 16.3, "means_over_directions_in_HSE06": {"optical_permittivity": 11.22, "static_permittivity": 11.2}, "masses_of_one_band_and_valley_in_HSE06": {"electron": {"density_of_states": 0.32, "harmonic_mean": 0.26}, "hole": {"density_of_states": 0.57, "harmonic_mean": 0.22}}}, "notes_on_the_results": {"notes_with_values_in_HSE06_unless_they_name_another_method": ["In r²SCAN the level lies outside the gap, so one of the two charges would give up its carrier to a band."]}, "run_times": ["HSE06 relaxation and search for lower electronic states in our DFT code, 3 runs (217 atoms): 62 to 96 s each on one H100.", "HSE06 in our DFT code: both charges' relaxations, the points of both curves, and the searches for lower electronic states (217 atoms): 799 s on one H100.", "HSE06 relaxation of the perfect supercell, and band edges in the primitive cell, in our DFT code (216 atoms): 16 s on one H200.", "HSE06 electron–phonon couplings with the band edges in our DFT code (217 atoms): 429 s on one H100.", "DD-r²SCAN in our DFT code: both charges' relaxations, the points of both curves, and the searches for lower electronic states (217 atoms): 1,242 s on one H100.", "DD-r²SCAN relaxation of the perfect supercell, and band edges in the primitive cell, in our DFT code (216 atoms): 21 s on one H200.", "HISS in our DFT code: both charges' relaxations, the points of both curves, and the searches for lower electronic states (217 atoms): 1,034 s on one H100.", "HISS relaxation of the perfect supercell, and band edges in the primitive cell, in our DFT code (216 atoms): 29 s on one H200.", "r²SCAN in our DFT code: both charges' relaxations, the points of both curves, and the searches for lower electronic states (217 atoms): 3,893 s on 32 vCPUs (AMD EPYC).", "r²SCAN relaxation of the perfect supercell, and band edges in the primitive cell, in our DFT code (216 atoms): 48 s on 32 vCPUs (AMD EPYC)."]}